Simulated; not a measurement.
{"formula": "Ta2Mn3Ir", "space_group": "R-3m", "property": "electric field gradients and quadrupole couplings", "method": {"name": "r²SCAN", "program": "dft", "known_error": "These runs use the DFT code's usual PAW data, as the ground state did."}, "notes": ["The gradients are for atoms at rest. Vzz is the tensor's principal value of largest size. A coupling is the size of eQVzz/h, for the isotope's tabulated quadrupole moment Q (Stone, IAEA, INDC(NDS)-0833, 2021).", "Spin–orbit coupling is left out, which can move the gradients at and beside Ta and Ir. In our tests it moved some heavy elements' by next to nothing, and Bi's in Bi₂Se₃ by over half.", "The remaining notes are on the crystal's structure and ground state.", "A non-collinear magnetic order, of which none was calculated, may be lower.", "r²SCAN can give a metal moments that are too large, or that the real one lacks, and can choose the wrong order."], "caution": "Some of these results are doubtful; see the notes after them.", "structure": {"cell": {"a": 4.953, "c": 12.506}, "sites": [["Ta", "6c", 0, 0, 0.3764], ["Mn", "9d", 0.5, 0, 0.5], ["Ir", "3a", 0, 0, 0]], "relaxed_in": "r²SCAN", "starting_structure": "a calculated one, made by putting other elements into a structure from the Materials Project or the Crystallography Open Database and relaxing it with the learned potential PET-OMat"}, "values": {"sites": {"Ta": {"Vzz_1e21_V_per_m2": -7.46, "asymmetry": 0.59, "isotope": "181Ta", "quadrupole_coupling_size_MHz": 572, "highest_NQR_line_MHz": 118}, "Mn": {"Vzz_1e21_V_per_m2": -3.44, "asymmetry": 0.37, "isotope": "55Mn", "quadrupole_coupling_size_MHz": 27.5, "highest_NQR_line_MHz": 8.04}, "Ir": {"Vzz_1e21_V_per_m2": -7.01, "asymmetry": 0.11, "Vzz_axis": "at 27° to its shortest bond (to Mn)", "isotope": "191Ir", "quadrupole_coupling_size_MHz": 138, "highest_NQR_line_MHz": 69.3}}}, "ground_state": {"method": "r²SCAN", "program": "dft", "energy_above_hull_meV_per_atom": 28, "magnetic_order": "antiferromagnetic"}, "notes_on_the_results": {"notes": ["By Löwdin's projections in the DFT code, Ir's d orbitals hold 7.92 electrons, and dxy + dx²−y² − (dxz + dyz)/2 − dz² is −0.03, with z along the axis of Vzz. These counts move charge from anions to cations, so they compare only between sites with like neighbours, and to about 0.03 electron. A positive imbalance makes Vzz more positive, but uneven p orbitals, which aren't counted, often outweigh it.", "The gradient at Ir is less sure than the known error says.", "At Ta and Mn, a coarser mesh of k-points may change the gradient by up to a quarter, or by 0.04 × 10²¹ V/m² where it is small.", "The gradients are those of the magnetic state, whose order, uneven filling of the orbitals or slight distortion can give a site a gradient or an asymmetry that the structure's symmetry forbids. Where it makes a site's atoms differ, the largest is given. Vzz runs from −3.44 to −3.04 at Mn. An NQR line leaves out the hyperfine field of that order, which would split it.", "The remaining notes are on the crystal's structure and ground state.", "In its magnetic order, a distortion strains the crystal by up to 0.6% and shifts atoms by up to 0.07 Å, which is averaged out in the structure that is given."]}, "run_times": {"this_property": ["r²SCAN single point with electric field gradients (12 atoms, 1,176 k-points, spin-polarised): 5.8 min on 16 vCPUs (Intel Xeon).", "r²SCAN single point with electric field gradients on a coarser k-mesh as a check (12 atoms, 500 k-points, spin-polarised): 2.4 min on 16 vCPUs (Intel Xeon).", "r²SCAN single point (12 atoms, 500 k-points, spin-polarised): 66 s on 16 vCPUs (AMD EPYC).", "Together these used 2.5 vCPU-hours."]}}